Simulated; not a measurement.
{"material": "amorphous SiO₂/largely crystalline HfO₂ with an oxide layer of Mo", "family": "dipole layers between amorphous silica and largely crystalline hafnia", "design": {"dopant": "Mo", "codopant": null, "share": 50}, "added_cations_1e14_per_cm2": {"Mo": 7.26}, "method": "Learned potentials made this structure. NEP89 quenched the two films, and PET-MAD relaxed them, and then, with every mass set to 25 u, melted the middle of the stack at 5000 K, held it at 3200 K for 4.5 ps, cooled it to 1400 K in 9 ps and then to 100 K, and relaxed it. r²SCAN at 500 eV (PAW, Γ point, dipole correction) then relaxed it for up to 12 steps, towards 0.12 eV/Å. Atoms tagged 0 stayed where the potentials put them, and those tagged 2 moved as one body. The undoped stacks' and crystalline oxides' values were calculated beforehand in the DFT code, with the same PAW files. A threshold shift is the vacuum step of a blank, which is the same stack with a layer of HfO₂, less this stack's.", "check_against_measurements": "This method missed its check: for six elements, differences between mean shifts were 0.32 V off, where 0.25 was allowed and predicting no change gives 0.44. That supports a large change's direction, and not its size. The other quantities are unchecked. No measured shift was compared for Mo.", "limits": "There is no silicon channel, gate metal or fixed charge, and the layer was put at the interface by hand. The potentials have no explicit long-range electrostatics. PET-MAD's energies favour large dipoles more than r²SCAN's do, so it probably exaggerates differences between layers. The slab's free faces can set its gap. The melt's height is fixed by an assumed volume for each oxide, which the added thickness mostly repeats.", "note": "This is one small glass. Its step scatters from glass to glass by 0.6 to 1.2 V, depending on the layer, so only the mean of many is a prediction. A state's shares are as the DFT code divides it among the atoms, and another division would give other shares.", "zero_of_the_shifts": "The blank only adds HfO₂ to HfO₂, which should shift nothing, yet its vacuum step lies 0.26 ± 0.05 V from that of the stack with no layer, for an unknown cause. So the zero of these shifts is unsure by about that much, and those from the blank were mostly more negative than the measured ones. This layer's mean shift is negative from the blank and positive from the stack with no layer, so the calculation doesn't show which way it moves a threshold.", "threshold_shift_of_all_cells_V": {"mean": -0.252, "standard_error": 0.083, "cells": 124, "mean_from_the_stack_with_no_layer": 0.008}, "r2SCAN": {"vacuum_step_hafnia_less_silica_eV": -0.515, "slab_gap_eV": 2.27, "highest_filled_state_shares": {"O": 0.96, "Si": 0.0, "Hf": 0.04, "Mo": 0.0}, "lowest_empty_state_shares": {"O": 0.41, "Si": 0.0, "Hf": 0.04, "Mo": 0.55}, "threshold_shift_V": -1.13, "largest_force_left_eV_per_angstrom": 1.106, "dopants": {"Mo": {"effective_coordination_number": 3.91, "oxygen_bond_angstrom": 1.776, "share_of_its_oxygens_on_Si": 0.21, "share_of_its_oxygens_on_Hf": 0.52}}, "Si_O_Si_bridges": 44, "oxygens_on_one_Si": 8, "O_O_bonds": 0}, "structure_from_the_learned_potentials": {"cell_angstrom": [10.5, 10.5, 31.0], "elements": "O O O O O O Si Si Si O O O Si O Si Si Si Si O O O O O Si O O O Si O O Si O O O Si O O O Si O O Si O O O O O Si Si O Si O O O O O Si O O Si O Si O Si Si Si O O Si O O O O Hf Hf O Hf Hf O O Hf O O O Hf O O O O O O O Hf O Hf O O O O O Hf Hf O O O Hf Hf Hf O Hf O Hf O O O Hf O Hf O O O O O Hf O O O O O Hf O O Hf O Hf O O O Hf O O Hf Hf O O Mo Mo O O O Mo O O O O O Mo Mo O Mo O O Mo Mo O O O O O O O O O O O O", "tags": "11001100000011010001100001110101101101101100000100001011100001010101011112222112122221212122212121222122211211112112121221211112221211111111221211111111111111111111111111111111", "positions_angstrom": [[0.854, 5.061, 12.057], [3.113, 5.646, 10.732], [2.245, 6.961, 6.026], [9.739, 0.756, 5.24], [8.932, 0.46, 10.801], [6.48, 10.35, 10.554], [4.377, 3.445, 6.808], [8.325, 4.834, 6.588], [2.793, 5.748, 6.955], [3.972, 4.904, 6.175], [1.731, 2.239, 8.878], [9.006, 8.667, 5.567], [4.126, 0.26, 13.673], [4.536, 9.744, 12.496], [6.05, 4.673, 8.816], [7.514, 0.617, 11.517], [5.438, 9.182, 6.644], [8.047, 7.608, 6.364], [8.058, 1.578, 7.01], [2.549, 2.978, 11.255], [4.159, 7.989, 10.457], [2.16, 9.079, 7.777], [0.265, 2.458, 6.816], [9.608, 6.411, 8.599], [4.755, 3.789, 8.368], [7.014, 3.965, 9.905], [3.234, 4.455, 13.129], [10.417, 10.409, 11.093], [3.973, 8.956, 5.968], [8.73, 4.307, 11.935], [6.451, 1.424, 6.888], [7.126, 2.161, 11.756], [4.026, 1.787, 13.116], [10.213, 9.863, 7.447], [10.052, 4.783, 11.126], [0.045, 3.527, 10.235], [1.187, 9.284, 5.369], [5.524, 6.019, 9.522], [2.896, 2.887, 12.822], [9.506, 5.06, 7.701], [9.588, 5.999, 10.156], [2.409, 5.542, 12.181], [5.422, 9.258, 8.287], [1.712, 4.614, 7.426], [3.032, 2.526, 6.694], [6.487, 8.022, 6.238], [5.645, 2.652, 6.176], [4.012, 6.562, 9.738], [9.346, 2.083, 6.15], [3.34, 6.514, 8.267], [2.411, 8.58, 6.241], [6.914, 4.845, 7.435], [5.84, 9.856, 17.78], [8.411, 7.38, 7.973], [0.339, 9.433, 9.884], [7.668, 0.793, 16.101], [1.284, 2.502, 10.372], [0.404, 7.352, 8.37], [8.251, 6.157, 5.651], [1.647, 2.975, 7.449], [6.047, 0.08, 6.084], [3.66, 9.348, 11.165], [5.942, 1.275, 8.421], [7.276, 3.737, 11.478], [10.173, 9.781, 5.826], [5.436, 0.009, 9.321], [8.738, 3.546, 5.666], [3.973, 0.033, 10.061], [0.667, 8.96, 8.391], [6.15, 4.512, 12.368], [2.158, 9.193, 11.696], [0.88, 1.173, 11.135], [3.769, 3.882, 20.046], [1.945, 4.365, 24.228], [8.942, 4.358, 24.234], [0.193, 0.223, 23.936], [0.198, 6.948, 25.329], [7.432, 8.49, 21.638], [4.389, 9.083, 19.61], [7.196, 5.474, 23.949], [0.249, 0.175, 21.68], [7.196, 0.225, 23.943], [5.447, 5.804, 25.76], [0.177, 2.945, 23.745], [3.694, 1.695, 25.329], [8.851, 9.663, 17.629], [1.943, 0.555, 25.746], [1.013, 8.388, 14.829], [5.442, 2.993, 25.714], [10.249, 7.239, 12.674], [1.953, 8.248, 25.692], [3.712, 8.197, 23.741], [0.189, 1.696, 25.328], [10.148, 4.628, 19.88], [3.703, 6.95, 25.329], [3.822, 1.072, 20.287], [8.949, 8.245, 25.706], [9.537, 7.044, 16.1], [1.949, 5.808, 25.752], [1.936, 2.995, 25.695], [5.448, 9.61, 24.225], [3.384, 2.758, 21.611], [8.945, 0.55, 25.754], [3.697, 0.225, 23.934], [5.453, 8.246, 25.704], [6.016, 8.07, 18.731], [8.555, 5.702, 20.491], [5.448, 4.359, 24.237], [0.607, 3.236, 16.427], [3.663, 8.405, 21.56], [1.849, 5.657, 17.857], [5.165, 5.155, 20.486], [5.439, 0.55, 25.752], [5.409, 3.736, 22.062], [5.193, 3.758, 15.142], [7.192, 1.696, 25.336], [6.913, 1.321, 20.388], [8.944, 9.609, 24.227], [1.947, 9.461, 22.08], [8.951, 5.803, 25.758], [3.702, 2.946, 23.748], [8.724, 7.008, 21.858], [3.7, 5.472, 23.944], [2.09, 9.519, 16.143], [1.995, 4.173, 22.102], [4.548, 6.383, 18.721], [4.255, 6.554, 21.508], [8.935, 2.993, 25.712], [7.19, 2.943, 23.751], [1.946, 9.614, 24.221], [8.958, 9.694, 22.142], [0.194, 5.471, 23.943], [10.243, 3.318, 18.324], [0.01, 9.776, 19.872], [7.42, 2.766, 21.587], [8.784, 4.736, 17.431], [6.934, 6.936, 17.321], [7.301, 8.672, 15.21], [0.278, 3.286, 21.435], [2.286, 7.562, 19.878], [0.192, 8.196, 23.743], [7.2, 6.95, 25.336], [7.413, 0.652, 18.571], [7.202, 8.194, 23.746], [2.398, 6.961, 12.935], [0.415, 2.072, 15.097], [4.353, 0.398, 18.736], [6.682, 6.872, 20.275], [2.842, 10.3, 14.493], [0.85, 2.459, 19.634], [7.08, 10.299, 14.822], [8.824, 2.017, 18.355], [7.579, 0.001, 13.042], [7.093, 4.276, 20.214], [7.534, 5.367, 14.846], [1.63, 1.643, 21.893], [5.811, 4.988, 14.159], [9.955, 8.714, 18.565], [0.94, 8.476, 17.611], [1.007, 8.28, 13.052], [5.308, 0.236, 14.794], [2.996, 0.312, 17.592], [2.829, 6.962, 18.316], [8.217, 6.055, 16.424], [5.477, 9.201, 22.084], [0.571, 0.481, 15.883], [9.382, 2.253, 14.433], [5.467, 1.674, 18.234], [8.916, 4.244, 22.066], [9.312, 7.137, 19.057], [7.429, 9.262, 19.692], [9.382, 1.765, 21.561], [3.318, 8.085, 16.919], [1.616, 2.464, 13.76], [10.431, 9.796, 12.593], [4.917, 6.403, 14.374]]}, "structure_after_r2SCAN": {"cell_angstrom": [10.5, 10.5, 31.0], "elements": "O O O O O O Si Si Si O O O Si O Si Si Si Si O O O O O Si O O O Si O O Si O O O Si O O O Si O O Si O O O O O Si Si O Si O O O O O Si O O Si O Si O Si Si Si O O Si O O O O Hf Hf O Hf Hf O O Hf O O O Hf O O O O O O O Hf O Hf O O O O O Hf Hf O O O Hf Hf Hf O Hf O Hf O O O Hf O Hf O O O O O Hf O O O O O Hf O O Hf O Hf O O O Hf O O Hf Hf O O Mo Mo O O O Mo O O O O O Mo Mo O Mo O O Mo Mo O O O O O O O O O O O O", "tags": "11001100000011010001100001110101101101101100000100001011100001010101011112222112122221212122212121222122211211112112121221211112221211111111221211111111111111111111111111111111", "positions_angstrom": [[0.838, 5.141, 12.077], [3.064, 5.73, 10.73], [2.245, 6.961, 6.026], [9.739, 0.756, 5.24], [9.006, 0.475, 10.622], [6.518, 10.3, 10.462], [4.377, 3.445, 6.808], [8.325, 4.834, 6.588], [2.793, 5.748, 6.955], [3.972, 4.904, 6.175], [1.731, 2.239, 8.878], [9.006, 8.667, 5.567], [4.273, 0.41, 13.746], [4.556, 9.864, 12.541], [6.05, 4.673, 8.816], [7.593, 0.567, 11.359], [5.438, 9.182, 6.644], [8.047, 7.608, 6.364], [8.058, 1.578, 7.01], [2.57, 3.005, 11.306], [4.156, 8.034, 10.493], [2.16, 9.079, 7.777], [0.265, 2.458, 6.816], [9.608, 6.411, 8.599], [4.755, 3.789, 8.368], [6.995, 3.956, 9.919], [3.256, 4.58, 13.111], [10.467, 10.433, 11.054], [3.973, 8.956, 5.968], [8.763, 4.274, 11.903], [6.451, 1.424, 6.888], [7.196, 2.088, 11.715], [4.096, 1.931, 13.181], [10.213, 9.863, 7.447], [10.073, 4.808, 11.122], [0.122, 3.586, 10.224], [1.187, 9.284, 5.369], [5.511, 6.022, 9.527], [2.941, 3.003, 12.88], [9.506, 5.06, 7.701], [9.58, 6.025, 10.163], [2.391, 5.635, 12.195], [5.422, 9.258, 8.287], [1.712, 4.614, 7.426], [3.032, 2.526, 6.694], [6.487, 8.022, 6.238], [5.645, 2.652, 6.176], [4.008, 6.61, 9.745], [9.346, 2.083, 6.15], [3.34, 6.514, 8.267], [2.411, 8.58, 6.241], [6.914, 4.845, 7.435], [5.582, 10.281, 17.981], [8.411, 7.38, 7.973], [0.444, 9.431, 9.891], [8.242, 0.462, 15.545], [1.332, 2.53, 10.388], [0.404, 7.352, 8.37], [8.251, 6.157, 5.651], [1.647, 2.975, 7.449], [6.047, 0.08, 6.084], [3.671, 9.402, 11.231], [5.942, 1.275, 8.421], [7.311, 3.68, 11.481], [10.173, 9.781, 5.826], [5.419, 0.011, 9.307], [8.738, 3.546, 5.666], [3.983, 0.061, 10.087], [0.667, 8.96, 8.391], [6.243, 4.426, 12.447], [2.183, 9.278, 11.802], [0.9, 1.217, 11.166], [3.401, 4.24, 20.224], [1.557, 4.691, 24.415], [8.554, 4.685, 24.421], [-0.195, 0.55, 24.123], [-0.19, 7.274, 25.516], [7.046, 8.818, 21.834], [4.014, 9.468, 19.759], [6.808, 5.8, 24.136], [-0.135, 0.508, 21.893], [6.808, 0.551, 24.13], [5.059, 6.131, 25.947], [-0.211, 3.271, 23.932], [3.306, 2.022, 25.516], [8.589, 10.132, 17.949], [1.555, 0.882, 25.933], [1.074, 8.636, 14.904], [5.054, 3.319, 25.9], [10.22, 7.264, 12.937], [1.565, 8.574, 25.879], [3.324, 8.524, 23.927], [-0.199, 2.023, 25.515], [9.692, 4.964, 19.939], [3.315, 7.277, 25.515], [3.418, 1.45, 20.469], [8.56, 8.572, 25.893], [9.317, 7.769, 16.559], [1.561, 6.135, 25.939], [1.548, 3.321, 25.882], [5.06, 9.936, 24.411], [3.001, 3.131, 21.79], [8.556, 0.876, 25.941], [3.309, 0.551, 24.121], [5.065, 8.573, 25.891], [5.639, 8.456, 18.881], [8.177, 6.079, 20.653], [5.06, 4.686, 24.424], [0.157, 3.519, 16.432], [3.284, 8.748, 21.764], [1.534, 6.122, 17.962], [4.803, 5.515, 20.639], [5.051, 0.876, 25.938], [5.036, 4.115, 22.249], [5.19, 4.368, 15.24], [6.804, 2.023, 25.523], [6.5, 1.637, 20.741], [8.556, 9.936, 24.414], [1.574, 9.823, 22.274], [8.563, 6.129, 25.945], [3.314, 3.272, 23.934], [8.335, 7.34, 22.055], [3.312, 5.798, 24.131], [2.046, 9.854, 16.261], [1.584, 4.505, 22.255], [4.182, 6.758, 18.918], [3.948, 6.918, 21.692], [8.547, 3.32, 25.898], [6.802, 3.269, 23.938], [1.558, 9.94, 24.407], [8.556, 10.04, 22.319], [-0.194, 5.797, 24.13], [9.783, 3.686, 18.348], [-0.248, 10.092, 20.067], [7.039, 3.174, 21.81], [8.518, 5.323, 17.421], [6.61, 7.381, 17.427], [7.244, 8.439, 15.051], [-0.109, 3.632, 21.48], [1.941, 7.89, 20.104], [-0.196, 8.522, 23.93], [6.812, 7.276, 25.522], [7.038, 1.012, 18.962], [6.814, 8.521, 23.932], [2.356, 7.042, 12.972], [0.316, 2.368, 15.082], [4.015, 0.786, 18.944], [6.346, 7.219, 20.386], [3.077, 10.508, 14.718], [0.402, 2.837, 19.633], [7.256, 10.091, 14.535], [8.307, 2.433, 18.414], [7.694, -0.271, 12.76], [6.716, 4.625, 20.38], [7.61, 5.822, 14.856], [1.226, 2.007, 21.934], [5.976, 5.307, 14.077], [9.761, 9.093, 18.701], [0.847, 8.926, 17.802], [0.988, 8.348, 13.152], [5.622, 0.401, 14.677], [2.734, 0.743, 17.709], [2.488, 7.41, 18.496], [7.986, 6.709, 16.487], [5.082, 9.556, 22.264], [0.543, 0.77, 15.816], [9.424, 2.397, 14.134], [5.173, 2.056, 18.516], [8.557, 4.601, 22.218], [9.071, 7.589, 19.313], [7.01, 9.608, 19.923], [9.015, 2.118, 21.666], [3.238, 8.474, 17.121], [1.713, 2.67, 13.915], [10.388, 9.782, 12.528], [5.094, 6.731, 13.858]]}, "run_times": ["melt and quench of 2 cells with the learned potential PET-MAD, 64 runs (176 atoms): 2,245 to 7,920 s each on 4 vCPUs (AMD EPYC, Intel Xeon).", "r²SCAN relaxation, 128 runs (176 atoms): 134 to 1,519 s each on 16 vCPUs (AMD EPYC, Intel Xeon).", "HSE06 single point, 4 runs (176 atoms): 613 to 1,022 s each on 16 vCPUs (AMD EPYC, Intel Xeon)."]}